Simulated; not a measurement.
{"formula": "RbHgAuSe2", "space_group": "P2/c", "property": "refractive index and optical absorption", "method": {"name": "r²SCAN+rVV10 by independent particles, moved to HSE06's gap, without excitons, local fields, phonons or spin–orbit coupling", "program": "dft", "known_error": "In our tests on 54 crystals with direct gaps over 1.2 eV, it missed the refractive index measured below the gap by 3% on average, while Abbe numbers were about a quarter too high, and absorption near the edge was often only half the measured."}, "notes": ["If p, d or f levels of Hg and Au form a band edge, spin–orbit coupling mixes them, which can brighten a weak or forbidden transition, though not one that parity forbids, and can shrink the spread between polarisations.", "The onsets share the error of HSE06's gap. In our tests on 150 semiconductors to which it gave 1 to 4 eV, HSE06 missed the measured gap by 0.3 eV on average, and was up to about 1 eV too narrow in ionic ones.", "Coordinates of k are in the reciprocal axes of the conventional cell.", "The remaining notes are on the crystal's structure and ground state.", "The gap in r²SCAN+rVV10 is typically 20 to 30% too narrow, by our tests."], "structure": {"cell": {"a": 7.13, "b": 6.034, "c": 7.304, "beta": 107.99}, "sites": [["Rb", "2e", 0, 0.2885, 0.25], ["Hg", "2f", 0.5, 0.0153, 0.25], ["Au", "2b", 0.5, 0.5, 0], ["Se", "4g", 0.2612, 0.2028, 0.9265]], "relaxed_in": "r²SCAN+rVV10", "starting_structure": "a calculated one from the Alexandria database"}, "values": {"refractive_index_at_long_wavelengths": 2.48, "electronic_permittivity": 6.13, "refractive_index_at_589_nm": 2.74, "refractive_index_at_589_nm_by_polarisation": {"at 26° from a": 2.63, "along b": 2.7, "at 44° from c": 2.88}, "birefringence_at_long_wavelengths": 0.13, "birefringence_at_589_nm": 0.246, "abbe_number": null, "onset_of_direct_absorption_at_1_per_μm_eV": 2.57, "onset_above_band_gap_eV": 0.63, "onset_of_direct_absorption_at_10_per_μm_eV": 2.84, "direct_absorption_at_589_nm_per_μm": 0, "efficiency_of_an_ideal_solar_cell_0.5_μm_thick_by_direct_absorption_percent": 7.7}, "ground_state": {"method": "r²SCAN+rVV10", "program": "dft", "energy_above_hull_meV_per_atom": 25, "magnetic_order": "none"}, "notes_on_the_results": {"notes": ["Every transition is moved up by 0.62 eV, which makes the least direct gap 2.54 eV, as in HSE06. The band gap in HSE06 is 1.94 eV, and without phonons nothing is absorbed between the two.", "The transition across r²SCAN+rVV10's least direct gap, at a point near k = (0.59, 0.5, −0.34), is weak: its Kane energy 2|p|²/m is 0.46 eV, as a mean over polarisations. The first transition at that point whose mean Kane energy is 1 eV or more lies 0.95 eV higher.", "Some polarisation reaches 1 per μm at 2.54 eV, and at 2.86 eV all of them do, a spread of 0.31 eV. The first polarisation lies nearly perpendicular to the bc plane and the last at 35° from c, 65° apart.", "Up to 10 eV, the mean ε₂, smoothed by 0.1 eV, has peaks of 6.7 at 3.4 eV and 8.7 at 6.2 eV.", "The mean index rises by 0.3639 from 656 to 486 nm, for an Abbe number of 4.8, which doesn't count, since the crystal absorbs at or near those wavelengths.", "Sunlight (AM1.5G) offers 16.0 mA/cm² above the band gap of 1.94 eV, of which a film 500 nm thick on a mirror, with no reflection at its front, absorbs 5.2 by direct transitions. With only the radiative loss of a perfect absorber with that gap, a film's efficiency would be 7.7%. With so indirect a gap a real film also absorbs with a phonon's help, as silicon does, and could be far more efficient."]}, "run_times": {"this_property": ["HSE06 single point with band energies (10 atoms, 75 k-points, bands at 8 k-points): 70 s on 16 vCPUs (Intel Xeon).", "r²SCAN+rVV10 single point with independent-particle optics (10 atoms, 60 k-points, 30-point k-mesh for the optics, 133 bands, k·p interpolation between the k-points): 90 s on 4 vCPUs (Intel Xeon).", "r²SCAN+rVV10 single point with independent-particle optics (10 atoms, 60 k-points, 1 k-point for the optics, 20 empty bands): 54 s on 4 vCPUs (Intel Xeon).", "Together these used 28 vCPU-minutes."]}}